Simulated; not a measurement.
{"formula": "Ba2LaTaO6", "space_group": "P2_1/c", "property": "point defect", "of": {"defect": "Ba on La's site"}, "method": {"name": "HSE06 supercell at one k-point, with the atoms held where r²SCAN left them after a search in PBEsol, and corrected for its size", "program": "VASP 6.6.1, with our DFT code for the band gap and the permittivities, and pydefect 0.10.1 for the correction", "known_error": "This sort of defect wasn't checked systematically, but donors' levels deeper than 0.1 eV were 0.3 eV from measured ones on average, and anion vacancies' 0.5 eV; it binds localised holes less deeply than our study in r²SCAN, by up to 2 eV in the widest gaps."}, "notes": ["Charges from +3 to −1 were calculated, in a supercell of 80 atoms whose images lie 12.2 Å apart. There, at one mean-value k-point, away from Γ, VASP relaxed 15 defect structures with PBEsol, and then, with r²SCAN, the best at each charge that the defect held. A relaxation stops, often at its first step in the second functional, once it is predicted to gain under 4 meV more in the first or 8 meV in the second, and that gain is counted. One that runs out of steps may have up to 50 meV left. The size correction (after Kumagai and Oba) uses a static permittivity of 31 to 47 by axis.", "This Ba has no valence electron left to give once the defect's charge is −1, so at +1 the further holes are on the host's atoms. Only the nearest neighbours are listed, so longer bonds may be left out.", "In such a compound of Ta, HSE06's gap may be too wide as well as too narrow, and the levels' depths err with it.", "The remaining notes are on the crystal's structure and ground state.", "In a wide-gap oxide of Ti, V, Nb, Ta, Mo or W, the gap in r²SCAN is typically 0 to 15% below the measured edge of absorption, by our tests."], "caution": "Some of these results are doubtful; see the notes after them.", "values": {"host_band_gap_eV": 5.09, "stable_charges": [1, -1], "transition_levels": [{"charges": "+1/-1", "above_valence_band_eV": 1.02, "below_conduction_band_eV": 4.07}]}, "structure": {"cell": {"a": 6.165, "b": 6.097, "c": 10.537, "beta": 125.15}, "sites": [["Ba", "4e", 0.2585, 0.0067, 0.752], ["La", "2a", 0, 0, 0], ["Ta", "2d", 0.5, 0, 0.5], ["O", "4e", 0.2029, 0.0045, 0.2737], ["O", "4e", 0.3053, 0.7222, 0.0387], ["O", "4e", 0.3227, 0.2395, 0.5391]], "relaxed_in": "r²SCAN", "starting_structure": "a calculated one from the Materials Project"}, "ground_state": {"method": "r²SCAN", "program": "our DFT code", "energy_above_hull_meV_per_atom": 0, "magnetic_order": "none"}, "notes_on_the_results": {"notes": ["VASP then ran HSE06 on three of the defect's structures and on the perfect cell, with the atoms held. Those are the states that were stable in r²SCAN or might become so, and the hybrid hasn't tested any other charge. The valence-band top is the perfect cell's highest level, moved by r²SCAN's step from its k-point to the true top, and the gap of 5.1 eV is HSE06's by our DFT code. These values leave out spin–orbit coupling, which narrows the ground state's gap by 0.02 eV.", "As the Fermi level rises through the gap, the defect's charge goes from +1 to −1. (+1/−1) lies 1.02 eV above the valence-band top and 4.07 eV below the conduction-band bottom. It takes more than one electron at once (negative U), and there the charge 0 lies 0.18 eV higher.", "Counting from the valence-band top, the study from r²SCAN's energies, in the same gap, has (+1/0) unsettled at 0.83 eV; (0/−1) at 1.11 eV. That study's energy at a charge of 0 isn't plain r²SCAN's, whose self-interaction tends to spread a carrier. The trapped hole's energy is taken from its orbital, as calculated in the same structure without that carrier.", "At a charge of −1, it has 6 O at 2.53 Å, where La had 6 O at 2.39 Å. At a charge of +1, it has 6 O at 2.51 to 2.62 Å, where La had 6 O at 2.39 Å, and lies 0.3 Å off the site, and one O atom has moved 1.2 Å off its site, and two O have formed a bond of 1.50 Å.", "At a charge of +1, HSE06 leaves a force of 1.0 eV/Å, net of any in the perfect cell, on an atom, so that state might gain up to some tenths of an eV by relaxing. With self-interaction taken out, the study in r²SCAN traps a hole 1.11 eV from the valence-band top, at a charge of 0. Methods can differ by half an eV or more on such a carrier, even on one structure."]}, "run_times": {"this_property": ["Our DFT code, r²SCAN single point (20 atoms, 36 k-points): 9 s on 4 vCPUs (AMD EPYC).", "Our DFT code, r²SCAN single point (20 atoms, 108 k-points): 12 s on 16 vCPUs (AMD EPYC).", "Our DFT code, HSE06 single point with band energies (20 atoms, 18 k-points, bands at 4 k-points): 1.7 min on 16 vCPUs (AMD EPYC).", "Our DFT code, r²SCAN single point with band energies (20 atoms, 75 k-points, bands at 4 k-points): 13 s on 4 vCPUs (AMD EPYC).", "Our DFT code, r²SCAN DFPT Γ-point phonons, permittivity and Born charges with their ground state (20 atoms, 36 k-points, further k-points of its own for the field's response): 80 s on 16 vCPUs (AMD EPYC).", "pydefect, finite-size charge corrections, 20 runs: 2 to 4 s each on 4 vCPUs, summing to 48 s.", "Its runs, timed or not, include those on the perfect crystal, and the semilocal search for the defect's structures."]}}